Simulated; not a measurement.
{"formula": "La2GeS5", "space_group": "P2_1/c", "property": "phonon spectrum", "method": {"name": "harmonic phonons by finite displacements in r²SCAN", "program": "The DFT code for the forces and phonopy 4.13 for the interpolation, with our own scripts for the force constants and sums", "known_error": "In our tests of r²SCAN on insulators without moments, the highest optical frequency at Γ, without any longitudinal shift, was typically 1.3% from the measured one (91 crystals) and the entropy at 298 K 1.2% (62), with nine in ten within about 6 and 4%, but one soft polar mode was 30% too low."}, "notes": ["The force constants are from frozen waves at 8 distinct wavevectors, on a superlattice that is at least 15 Å across.", "The LO–TO splitting is from Born charges and ε∞ found by perturbation theory with r²SCAN.", "The optical frequencies at Γ are without the shift of the longitudinal modes.", "The sums over the modes are given whether or not the crystal survives to each temperature, and leave out anharmonicity and thermal expansion.", "An instability between the calculated wavevectors could be missed, as could a weak one to a uniform strain.", "The Debye temperature is that of a Debye spectrum with the same mean frequency, and can lie far from the usual one, which rests on the sound waves.", "The dispersion's lines are in the reciprocal axes of the conventional cell, and run from Γ up to the wave that doubles the primitive cell. A point with * is interpolated, which is least sure for the lowest branches, and can make a real mode imaginary. At ζ = 0 the longitudinal modes have their shift for that direction. Only the lowest and the highest modes are listed, and … stands for the rest.", "Wavevectors q are in the reciprocal axes of the conventional cell.", "The remaining notes are on the crystal's structure and ground state.", "The gap in r²SCAN is typically 20 to 30% too narrow, by our tests."], "caution": "The crystal's structure or ground state is in some doubt; see the notes after the results.", "structure": {"cell": {"a": 7.697, "b": 12.791, "c": 7.961, "beta": 101.33}, "sites": [["La", "4e", 0.1594, 0.1667, 0.1333], ["La", "4e", 0.2394, 0.5933, 0.0423], ["Ge", "4e", 0.338, 0.6166, 0.5921], ["S", "4e", 0.1297, 0.7054, 0.6966], ["S", "4e", 0.1365, 0.1206, 0.4979], ["S", "4e", 0.1713, 0.5272, 0.3823], ["S", "4e", 0.4198, 0.0068, 0.2827], ["S", "4e", 0.4641, 0.2319, 0.9511]], "relaxed_in": "r²SCAN", "starting_structure": "a measured one from the Crystallography Open Database"}, "values": {"has_imaginary_modes": false, "highest_frequency_cm-1": 433, "optical_frequencies_at_gamma_cm-1": [51, 58, 60, 62, 66, 67, 72, 73, 84, 84, 84, 86, 90, 93, 94, 97, 100, 103, 103, 104, 112, 113, 114, 115, 118, 120, 123, 124, 127, 134, 135, 136, 138, 148, 149, 150, 151, 155, 157, 161, 164, 169, 169, 169, 175, 179, 181, 181, 185, 193, 195, 201, 202, 202, 207, 209, 210, 212, 214, 216, 217, 221, 222, 222, 227, 228, 236, 237, 240, 243, 250, 251, 253, 272, 280, 284, 286, 358, 358, 359, 360, 364, 366, 367, 367, 396, 396, 399, 401, 415, 422, 430, 431], "highest_longitudinal_frequency_at_gamma_cm-1": 433, "frequencies_at_zone_boundary_cm-1": {"q = (0, 1/2, 0)": [31, 31, 35, 35, 61, 61, 67, 67, 70, 70, 75, 75, 80, 80, 87, 87, 91, 91, 100, 100, 106, 106, 108, 108, 111, 111, 115, 115, 120, 120, 126, 126, 133, 133, 142, 142, 148, 148, 154, 154, 158, 158, 160, 160, 169, 169, 174, 174, 181, 181, 182, 182, 196, 196, 201, 201, 202, 202, 212, 212, 215, 215, 218, 218, 220, 220, 224, 224, 235, 235, 241, 241, 256, 256, 259, 259, 269, 269, 299, 299, 358, 358, 361, 361, 365, 365, 367, 367, 397, 397, 399, 399, 426, 426, 431, 431], "q = (1/2, 1/2, 0)": [45, 45, 59, 59, 61, 61, 66, 66, 66, 66, 78, 78, 80, 80, 87, 87, 92, 92, 100, 100, 104, 104, 105, 105, 107, 107, 112, 112, 119, 119, 122, 122, 134, 134, 144, 144, 148, 148, 153, 153, 158, 158, 164, 164, 167, 167, 173, 173, 182, 182, 185, 185, 195, 195, 199, 199, 205, 205, 208, 208, 210, 210, 216, 216, 219, 219, 229, 229, 232, 232, 241, 241, 252, 252, 260, 260, 271, 271, 287, 287, 358, 358, 361, 361, 366, 366, 367, 367, 398, 398, 406, 406, 424, 424, 426, 426], "q = (1/2, 0, 0)": [46, 46, 55, 57, 57, 65, 66, 69, 71, 73, 73, 73, 77, 78, 85, 88, 89, 91, 94, 95, 101, 102, 108, 109, 109, 112, 115, 115, 120, 123, 124, 128, 130, 135, 140, 142, 143, 150, 151, 154, 159, 159, 165, 166, 167, 167, 169, 178, 182, 182, 184, 186, 195, 196, 196, 198, 204, 206, 207, 209, 211, 211, 215, 216, 222, 223, 228, 229, 232, 236, 240, 244, 246, 251, 252, 259, 273, 281, 283, 288, 357, 359, 361, 364, 365, 365, 366, 368, 395, 403, 406, 409, 415, 423, 428, 430], "q = (0, 0, 1/2)": [46, 46, 48, 48, 61, 61, 67, 67, 73, 73, 80, 80, 82, 82, 86, 86, 88, 88, 98, 98, 101, 101, 106, 106, 113, 113, 116, 116, 124, 124, 127, 127, 132, 132, 144, 144, 145, 145, 150, 150, 154, 154, 163, 163, 170, 170, 171, 171, 183, 183, 192, 192, 199, 199, 200, 200, 205, 205, 211, 211, 215, 215, 218, 218, 221, 221, 228, 228, 238, 238, 244, 244, 245, 245, 251, 251, 276, 276, 285, 285, 358, 358, 361, 361, 366, 366, 368, 368, 395, 395, 405, 405, 417, 417, 432, 432], "q = (0, 1/2, 1/2)": [51, 51, 54, 54, 61, 61, 61, 61, 69, 69, 79, 79, 85, 85, 86, 86, 92, 92, 96, 96, 103, 103, 106, 106, 114, 114, 114, 114, 120, 120, 123, 123, 132, 132, 145, 145, 146, 146, 148, 148, 155, 155, 166, 166, 170, 170, 171, 171, 183, 183, 189, 189, 199, 199, 202, 202, 208, 208, 210, 210, 215, 215, 217, 217, 221, 221, 222, 222, 238, 238, 240, 240, 252, 252, 256, 256, 270, 270, 288, 288, 359, 359, 360, 360, 365, 365, 369, 369, 395, 395, 403, 403, 420, 420, 432, 432], "q = (1/2, 0, 1/2)": [53, 53, 60, 60, 63, 63, 67, 67, 73, 73, 75, 75, 77, 77, 82, 82, 91, 91, 95, 95, 102, 102, 103, 103, 110, 110, 113, 113, 120, 120, 128, 128, 133, 133, 138, 138, 147, 147, 152, 152, 159, 159, 166, 166, 169, 169, 173, 173, 182, 182, 185, 185, 195, 195, 200, 200, 204, 204, 208, 208, 210, 210, 217, 217, 221, 221, 233, 233, 236, 236, 241, 241, 247, 247, 253, 253, 276, 276, 284, 284, 359, 359, 363, 363, 366, 366, 370, 370, 394, 394, 405, 405, 418, 418, 430, 430], "q = (1/2, 1/2, 1/2)": [57, 57, 59, 59, 67, 67, 67, 67, 75, 75, 76, 76, 76, 76, 83, 83, 86, 86, 95, 95, 100, 100, 101, 101, 111, 111, 115, 115, 122, 122, 126, 126, 135, 135, 137, 137, 147, 147, 153, 153, 156, 156, 167, 167, 168, 168, 172, 172, 182, 182, 186, 186, 197, 197, 201, 201, 203, 203, 206, 206, 212, 212, 218, 218, 220, 220, 233, 233, 236, 236, 240, 240, 249, 249, 255, 255, 275, 275, 283, 283, 359, 359, 363, 363, 367, 367, 368, 368, 395, 395, 404, 404, 420, 420, 429, 429]}, "dispersion_cm-1": {"(ζ, 0, 0)": {"ζ = 0": [0, 0, 0, 51, 57, 60, 62, 67, 67, 72, 73, 84, 84, 84, 86, 90, 93, "…", 413, 415, 422, 430, 431], "ζ = 1/4*": [27, 29, 46, 56, 60, 61, 64, 66, 69, 71, 71, 77, 78, 83, 85, "…", 411, 415, 423, 429, 431], "ζ = 1/2": [46, 46, 55, 57, 57, 65, 66, 69, 71, 73, 73, 73, 77, 78, 85, "…", 409, 415, 423, 428, 430]}, "(0, ζ, 0)": {"ζ = 0": [0, 0, 0, 52, 58, 60, 62, 66, 67, 72, 73, 84, 84, 84, 86, 91, 93, "…", 401, 422, 429, 430, 431], "ζ = 1/4*": [16, 18, 32, 44, 49, 64, 66, 66, 69, 73, 75, 82, 83, 84, 84, "…", 400, 424, 429, 430, 431], "ζ = 1/2": [31, 31, 35, 35, 61, 61, 67, 67, 70, 70, 75, 75, 80, 80, 87, 87, 91, 91, 100, 100, 106, 106, 108, 108, 111, 111, 115, 115, 120, 120, "…", 367, 367, 397, 397, 399, 399, 426, 426, 431, 431]}, "(0, 0, ζ)": {"ζ = 0": [0, 0, 0, 51, 57, 60, 62, 67, 69, 72, 73, 84, 84, 84, 86, 90, 93, "…", 408, 415, 422, 431, 433], "ζ = 1/4*": [25, 25, 48, 55, 59, 61, 61, 68, 69, 73, 74, 75, 79, 84, 87, "…", 407, 416, 421, 432, 433], "ζ = 1/2": [46, 46, 48, 48, 61, 61, 67, 67, 73, 73, 80, 80, 82, 82, 86, 86, 88, 88, 98, 98, 101, 101, 106, 106, 113, 113, 116, 116, 123, 123, "…", 368, 368, 395, 395, 405, 405, 417, 417, 432, 432]}}, "density_of_states": {"bin_width_cm-1": 25, "percent_of_modes": [0, 2, 9, 10, 11, 8, 10, 7, 12, 7, 5, 3, 0, 0, 8, 2, 4, 2]}, "mean_frequency_cm-1": 195, "mean_frequency_by_element_cm-1": {"La": 103, "Ge": 212, "S": 228}, "debye_temperature_of_the_mean_frequency_K": 373, "widest_gap_cm-1": 51, "branch_groups": [{"branches": 80, "range_cm-1": [0, 306], "kinetic_energy_percent": {"S": 60, "La": 30, "Ge": 10}}, {"branches": 8, "range_cm-1": [357, 378], "kinetic_energy_percent": {"S": 84, "Ge": 15}}, {"branches": 8, "range_cm-1": [394, 433], "kinetic_energy_percent": {"S": 70, "Ge": 30}}], "zero_point_energy_meV_per_atom": 36.2, "vibrational_free_energy_meV_per_atom": {"50 K": 36, "100 K": 32, "200 K": 14, "298 K": -14, "600 K": -141, "1000 K": -369}, "vibrational_entropy_J_per_K_mol_atoms": {"50 K": 3.4, "100 K": 10.6, "200 K": 22.9, "298 K": 31.6, "600 K": 48.2, "1000 K": 60.8}, "isochoric_heat_capacity_J_per_K_mol_atoms": {"50 K": 6.7, "100 K": 14.3, "200 K": 20.7, "298 K": 22.8, "600 K": 24.4, "1000 K": 24.7}, "isochoric_specific_heat_at_298_K_J_per_g_K": 0.357, "mean_on_site_force_constant_N_per_m": {"La": 106, "Ge": 264, "S": 115}, "rms_displacement_along_one_axis_at_298_K_Å": {"La": 0.093, "Ge": 0.09, "S": 0.101}, "rms_displacement_along_one_axis_at_0_K_Å": {"La": 0.038, "Ge": 0.041, "S": 0.054}, "rms_displacement_by_axis_at_298_K_Å": {"La": {"a": 0.093, "b": 0.091, "c": 0.096}, "Ge": {"a": 0.091, "b": 0.086, "c": 0.092}, "S": {"a": 0.1, "b": 0.097, "c": 0.103}}}, "ground_state": {"method": "r²SCAN", "program": "dft", "energy_above_hull_meV_per_atom": 0, "magnetic_order": "none"}, "notes_on_the_results": {"notes": ["The zone's boundary is listed only where a wave doubles the cell. The softest mode there has 56% of its kinetic energy on La, 29% on S and 15% on Ge, and moves the atoms mostly along c.", "The remaining notes are on the crystal's structure and ground state.", "Learned potentials relaxed some other structures of this formula and put them higher, and DFT didn't calculate them, so one may still be lower."]}, "run_times": {"this_property": ["r²SCAN single point, 217 runs: from 15 s (32 atoms, 32 k-points) to 82 s (64 atoms, 16 k-points) on 16 vCPUs, summing to 2.8 h.", "r²SCAN DFPT permittivity and Born charges with their ground state (32 atoms, 24 k-points, further k-points of its own for the field's response): 66 s on 16 vCPUs (AMD EPYC).", "phonopy, phonon spectrum and thermal properties from given force constants (32 atoms): 7 s on 4 vCPUs (AMD EPYC).", "phonopy, phonon density of states from given force constants (32 atoms): 4 s on 4 vCPUs (AMD EPYC).", "phonopy, phonon dispersion from given force constants (32 atoms): 3 s on 4 vCPUs (AMD EPYC).", "Together these used 44 vCPU-hours."]}}